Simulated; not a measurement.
{"formula": "TiCrSi", "space_group": "P-62m", "property": "Bader charges", "method": {"name": "r²SCAN, with Bader's analysis of the density", "program": "our DFT code", "known_error": "In our tests on over 100 crystals, our DFT code's and VASP's mean charges of an element differed by 0.01 e in the median, and by about 0.3 e at most, in perchlorates, where our DFT code's match a calculation with all the electrons."}, "notes": ["Sites are numbered by element in the order of the structure's list, and are given only where an element's atoms differ by 0.05 e or more.", "A Bader charge is not an oxidation state: in a salt it's usually smaller, and in an alloy it also counts how the atoms share the space.", "Our own script averages the atoms' charges, and gives any maximum of the density on a bond between two like atoms of a non-metal or metalloid to those atoms.", "Electrons between the atoms, as in an electride, count as an atom's unless the density has a maximum there.", "The remaining notes are on the crystal's structure and ground state.", "r²SCAN puts the magnetic metals Cr, Fe and Co too low in energy beside many of their compounds, so one that has been made can seem unstable, most of all where that element is among its competing phases.", "r²SCAN can give a metal moments that are too large, or that the real one lacks, and can choose the wrong order."], "structure": {"cell": {"a": 6.585, "c": 3.319}, "sites": [["Ti", "3f", 0.4066, 0, 0], ["Cr", "3g", 0.7456, 0, 0.5], ["Si", "1a", 0, 0, 0], ["Si", "2d", "1/3", "2/3", 0.5]], "relaxed_in": "r²SCAN", "starting_structure": "a calculated one from the Open Quantum Materials Database"}, "values": {"mean_charges_e": {"Ti": 1.3, "Cr": 0.19, "Si": -1.5}, "charges_of_unlike_sites_e": {"Si1": -1.37, "Si2": -1.56}, "mean_basin_volumes_Å3": {"Ti": 10.2, "Cr": 12.8, "Si": 18.5}}, "ground_state": {"method": "r²SCAN", "program": "our DFT code", "energy_above_hull_meV_per_atom": 1, "magnetic_order": "ferromagnetic"}, "run_times": {"this_property": ["Our DFT code, r²SCAN single point with Bader charges (9 atoms, 960 k-points, spin-polarised): 2.2 min on 4 vCPUs (AMD EPYC)."]}}